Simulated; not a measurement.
{"material": "amorphous Si₀.₇Ta₀.₃O₂.₁₅ on InP", "family": "amorphous insulators on silicon, germanium and other cubic channels", "design": {"channel": "InP", "host": "Si", "guest": "Ta", "share": 0.3, "nitrogen": 0}, "what": "one periodic stack of amorphous Si₀.₇Ta₀.₃O₂.₁₅ and InP(001), with two interfaces", "formula": "In48Ta14O113P40Si33", "method": "A stack is periodic, with two abrupt interfaces on InP(001), and has no native oxide, interlayer, hydrogen or fixed charge. Both of the channel's faces end in In. The insulator has just enough extra anions to take the electrons of the faces' cut bonds. The insulator was melted and quenched between the faces by the learned potential PET-MAD, with every mass set to 25 u, under restraints that keep the channel whole, its back bonds free of anions, the anions apart and the film unpolarised. Then r²SCAN relaxed it for up to about eight steps at one k-point, with the channel's inner planes held, and lined up the two sides by the potentials at their atoms. The insulator's edges are medians over 6 cells of the glass alone, which PET-MAD quenched and r²SCAN relaxed. They are from PBE0 with 1/ε∞ of exact exchange, in one snapshot of PET-MAD's zero-point and 300 K vibrations. The channel's edges are HSE06's at r²SCAN's lattice, with the valence edge raised as spin–orbit coupling raises r²SCAN's. The code is our DFT code, but for the channel's lattice and spin–orbit shift and the glass's ε∞, which are VASP's.", "check_against_measurements": {"summary": "This method failed its check, against internal photoemission from one group on 12 channels and photoemission from seven groups on silicon. Between channels, a change in the insulator's conduction edge over the channel's valence edge was 0.68 eV off (root mean square), where 0.5 was allowed and predicting no change gives 0.70. A change of insulator was 0.69 eV off for electrons, against 0.64, and 0.87 for holes, against 0.92. Without silica, both were about twice as far off as predicting no change. Against internal photoemission, the conduction edges of insulators other than silica lay 0.5 eV too low on silicon, on average, and 0.5 eV too high on germanium. Barriers for holes were 0.7 eV too high on average, and Al₂O₃'s and HfO₂'s on silicon 0.9 to 2.3 eV too high. Nine of the alloy channels weren't compared, SiGe among them. The channel's gap, which the barrier for electrons subtracts, is unchecked, as are the density, the permittivity and the bonds.", "properties": {}}, "caveats": ["The potential feels no long-range field, and it sets where the ions near the interface end up, and so the interface's dipole. Melting eight pairs again in r²SCAN moved their mean barriers by up to 0.7 eV, and the standard errors leave that out.", "A stack has a gap if r²SCAN gives it over 0.3 eV at its one k-point. The others are averaged in, and the mean is unsound if they are the majority.", "By our own rule, a cell is partly crystallised if its cations' strongest Bragg peak is over half a perfect crystal's. Glassy ones have 0.15 to 0.4 of it, and some lie between.", "The hybrid's gaps of these glasses can miss those of real films by about 2 eV either way. Silica's is 9.9 eV against a measured 8.9 (Afanas'ev and Stesmans, 2000)."], "this_stack": {"electron_barrier_ev": 2.933, "hole_barrier_ev": 3.774, "r2scan_gap_at_one_k_point_ev": 1.08}, "mean_of_all_stacks": {"electron_barrier_ev": 2.918, "hole_barrier_ev": 3.788, "percent_with_a_gap": 100.0}, "partly_crystallised": false, "strongest_bragg_peak_of_the_cations": 0.186, "mean_atom_of_the_channel_faces": {"bonds_to_insulator_anions": 2.688, "bonds_to_insulator_cations": 0.125, "bonds_along_the_face": 0.0, "share_with_under_four_bonds": 0.062}, "largest_force_left_ev_angstrom": 0.068, "quench_ps": 13.8, "structure_from_learned_potential": {"lattice_angstrom": [[11.81, 0.0, 0.0], [0.0, 11.81, 0.0], [0.0, 0.0, 32.97]], "sites_fractional": [["In", 0.0073, 0.9578, 0.4504], ["In", 0.2516, 0.2349, 0.4416], ["In", 0.0278, 0.5164, 0.4489], ["In", 0.2525, 0.778, 0.4391], ["In", 0.5097, 0.9764, 0.4422], ["In", 0.7446, 0.2413, 0.4504], ["In", 0.4881, 0.5709, 0.4644], ["In", 0.7894, 0.7454, 0.4593], ["P", 0.1302, 0.3738, 0.402], ["P", 0.3904, 0.1199, 0.4003], ["P", 0.1214, 0.8826, 0.3928], ["P", 0.377, 0.6345, 0.4035], ["P", 0.6208, 0.3908, 0.4127], ["P", 0.8785, 0.1167, 0.4072], ["P", 0.6496, 0.8595, 0.4048], ["P", 0.8791, 0.619, 0.4054], ["In", 0.9954, 0.2468, 0.3605], ["In", 0.2581, 0.0098, 0.3554], ["In", 0.9934, 0.7447, 0.3568], ["In", 0.2536, 0.4997, 0.3586], ["In", 0.5108, 0.2625, 0.3612], ["In", 0.7543, 0.0037, 0.3592], ["In", 0.5089, 0.7535, 0.3585], ["In", 0.7457, 0.4945, 0.3614], ["P", 0.125, 0.125, 0.3134], ["P", 0.375, 0.375, 0.3134], ["P", 0.125, 0.625, 0.3134], ["P", 0.375, 0.875, 0.3134], ["P", 0.625, 0.125, 0.3134], ["P", 0.875, 0.375, 0.3134], ["P", 0.625, 0.625, 0.3134], ["P", 0.875, 0.875, 0.3134], ["In", 0.0, 0.0, 0.2686], ["In", 0.25, 0.25, 0.2686], ["In", 0.0, 0.5, 0.2686], ["In", 0.25, 0.75, 0.2686], ["In", 0.5, 0.0, 0.2686], ["In", 0.75, 0.25, 0.2686], ["In", 0.5, 0.5, 0.2686], ["In", 0.75, 0.75, 0.2686], ["P", 0.125, 0.375, 0.2239], ["P", 0.375, 0.125, 0.2239], ["P", 0.125, 0.875, 0.2239], ["P", 0.375, 0.625, 0.2239], ["P", 0.625, 0.375, 0.2239], ["P", 0.875, 0.125, 0.2239], ["P", 0.625, 0.875, 0.2239], ["P", 0.875, 0.625, 0.2239], ["In", 0.0, 0.25, 0.1791], ["In", 0.25, 0.0, 0.1791], ["In", 0.0, 0.75, 0.1791], ["In", 0.25, 0.5, 0.1791], ["In", 0.5, 0.25, 0.1791], ["In", 0.75, 0.0, 0.1791], ["In", 0.5, 0.75, 0.1791], ["In", 0.75, 0.5, 0.1791], ["P", 0.125, 0.125, 0.1343], ["P", 0.375, 0.375, 0.1343], ["P", 0.125, 0.625, 0.1343], ["P", 0.375, 0.875, 0.1343], ["P", 0.625, 0.125, 0.1343], ["P", 0.875, 0.375, 0.1343], ["P", 0.625, 0.625, 0.1343], ["P", 0.875, 0.875, 0.1343], ["In", 0.0019, 0.9972, 0.0928], ["In", 0.2411, 0.2604, 0.0926], ["In", 0.9976, 0.501, 0.0886], ["In", 0.2494, 0.7494, 0.0907], ["In", 0.5003, 0.0005, 0.0902], ["In", 0.7479, 0.254, 0.0908], ["In", 0.495, 0.5101, 0.0887], ["In", 0.7428, 0.7521, 0.0878], ["P", 0.1379, 0.3932, 0.0435], ["P", 0.3563, 0.1227, 0.0536], ["P", 0.1232, 0.8759, 0.0471], ["P", 0.3734, 0.6369, 0.0436], ["P", 0.6298, 0.3867, 0.0455], ["P", 0.8803, 0.1254, 0.0521], ["P", 0.6253, 0.8832, 0.0443], ["P", 0.8627, 0.6152, 0.0412], ["In", 0.0271, 0.2357, 0.0144], ["In", 0.2573, 0.9874, 0.0016], ["In", 0.9904, 0.7553, 0.008], ["In", 0.2546, 0.5269, 0.993], ["In", 0.4785, 0.264, 0.0182], ["In", 0.7517, 0.0235, 0.0029], ["In", 0.4749, 0.7864, 0.9985], ["In", 0.7636, 0.4724, 0.9915], ["Ta", 0.1912, 0.0662, 0.6936], ["O", 0.3933, 0.8263, 0.9], ["O", 0.1078, 0.7317, 0.5483], ["Si", 0.4883, 0.3818, 0.64], ["Ta", 0.2523, 0.377, 0.6927], ["Si", 0.9456, 0.8633, 0.7823], ["O", 0.8633, 0.1381, 0.7297], ["Si", 0.8677, 0.2403, 0.9455], ["O", 0.9093, 0.4286, 0.6684], ["O", 0.9683, 0.0434, 0.501], ["O", 0.4793, 0.48, 0.5152], ["Si", 0.3085, 0.5122, 0.8795], ["O", 0.5041, 0.2593, 0.5234], ["Si", 0.4133, 0.3608, 0.5158], ["O", 0.6097, 0.1263, 0.4701], ["O", 0.0298, 0.2361, 0.5312], ["O", 0.5542, 0.0438, 0.9211], ["O", 0.6113, 0.7364, 0.7697], ["Si", 0.9686, 0.4312, 0.714], ["O", 0.55, 0.8164, 0.5673], ["O", 0.4155, 0.8487, 0.6322], ["O", 0.1326, 0.4852, 0.5596], ["O", 0.3983, 0.0612, 0.5285], ["Si", 0.4676, 0.0301, 0.7332], ["Si", 0.0835, 0.6809, 0.9273], ["O", 0.6385, 0.2042, 0.8739], ["O", 0.9814, 0.7681, 0.9412], ["Si", 0.2884, 0.8288, 0.6496], ["O", 0.1233, 0.1086, 0.9805], ["O", 0.2095, 0.7621, 0.6177], ["O", 0.588, 0.4378, 0.6678], ["Ta", 0.1234, 0.0742, 0.8071], ["O", 0.0313, 0.9467, 0.8094], ["Si", 0.0628, 0.5134, 0.8566], ["O", 0.9672, 0.5574, 0.7342], ["O", 0.4713, 0.3482, 0.7924], ["O", 0.5804, 0.0289, 0.7047], ["O", 0.3015, 0.305, 0.743], ["O", 0.8977, 0.3548, 0.7456], ["O", 0.2868, 0.4973, 0.9289], ["O", 0.1122, 0.6285, 0.972], ["O", 0.7162, 0.6227, 0.7116], ["Si", 0.5992, 0.3932, 0.793], ["Si", 0.36, 0.6497, 0.714], ["O", 0.6848, 0.1487, 0.6479], ["O", 0.0356, 0.385, 0.8699], ["O", 0.2048, 0.2854, 0.9409], ["O", 0.846, 0.881, 0.9796], ["O", 0.5032, 0.7297, 0.4914], ["Si", 0.5437, 0.8345, 0.6153], ["Si", 0.9023, 0.0226, 0.7071], ["O", 0.295, 0.7508, 0.6902], ["O", 0.8436, 0.3079, 0.8287], ["O", 0.3666, 0.3879, 0.8751], ["Ta", 0.5539, 0.1092, 0.5232], ["Si", 0.4591, 0.7338, 0.871], ["O", 0.9215, 0.9202, 0.7397], ["O", 0.6513, 0.9799, 0.8572], ["Ta", 0.1585, 0.1414, 0.9237], ["O", 0.8016, 0.2538, 0.5098], ["O", 0.3489, 0.9184, 0.4653], ["O", 0.4354, 0.9683, 0.9822], ["O", 0.7682, 0.714, 0.933], ["O", 0.2268, 0.9783, 0.9292], ["O", 0.2172, 0.4373, 0.6375], ["Ta", 0.9577, 0.2443, 0.8607], ["Ta", 0.6585, 0.3558, 0.8915], ["O", 0.3002, 0.8498, 0.551], ["Si", 0.2778, 0.8458, 0.9263], ["O", 0.4691, 0.7891, 0.8269], ["O", 0.1505, 0.8591, 0.4899], ["O", 0.9809, 0.6039, 0.5129], ["O", 0.6809, 0.2965, 0.7737], ["O", 0.9954, 0.5455, 0.8159], ["O", 0.1549, 0.0426, 0.5486], ["O", 0.3887, 0.6172, 0.8697], ["O", 0.5348, 0.3435, 0.9248], ["O", 0.7913, 0.0898, 0.8022], ["O", 0.5742, 0.9421, 0.5058], ["Si", 0.9413, 0.6132, 0.7777], ["Si", 0.4845, 0.787, 0.7779], ["Si", 0.0058, 0.5295, 0.5536], ["O", 0.0296, 0.5962, 0.8945], ["Ta", 0.8282, 0.2326, 0.775], ["O", 0.0065, 0.1928, 0.8049], ["O", 0.9519, 0.7994, 0.4797], ["O", 0.1009, 0.1403, 0.8678], ["O", 0.769, 0.3124, 0.6045], ["Si", 0.6478, 0.6483, 0.9288], ["O", 0.2038, 0.2103, 0.6761], ["O", 0.8122, 0.3166, 0.9085], ["O", 0.413, 0.1833, 0.9604], ["O", 0.6169, 0.9415, 0.6316], ["O", 0.8778, 0.1076, 0.8732], ["O", 0.714, 0.7638, 0.5134], ["O", 0.4304, 0.4834, 0.6142], ["O", 0.9535, 0.5676, 0.5974], ["Si", 0.6647, 0.2212, 0.607], ["Ta", 0.805, 0.9858, 0.8463], ["O", 0.4661, 0.086, 0.8476], ["O", 0.9533, 0.3796, 0.4754], ["O", 0.6021, 0.7239, 0.6353], ["O", 0.2537, 0.0146, 0.8361], ["O", 0.6136, 0.5134, 0.7709], ["O", 0.8366, 0.8604, 0.8118], ["O", 0.8831, 0.3329, 0.9825], ["O", 0.3407, 0.3453, 0.4756], ["Si", 0.336, 0.1194, 0.8484], ["O", 0.6477, 0.1317, 0.5692], ["Si", 0.9216, 0.3141, 0.516], ["O", 0.6902, 0.5105, 0.9284], ["O", 0.1982, 0.5259, 0.8513], ["O", 0.4751, 0.9158, 0.7614], ["Si", 0.8516, 0.8224, 0.935], ["O", 0.3288, 0.3568, 0.5557], ["O", 0.5952, 0.124, 0.9958], ["O", 0.9977, 0.7387, 0.7784], ["O", 0.7949, 0.9821, 0.6798], ["O", 0.1631, 0.0725, 0.7538], ["O", 0.4847, 0.6292, 0.6944], ["O", 0.3047, 0.6285, 0.5673], ["O", 0.176, 0.1106, 0.48], ["O", 0.8022, 0.1292, 0.9561], ["O", 0.3782, 0.3872, 0.9846], ["O", 0.8458, 0.8969, 0.8953], ["Si", 0.5848, 0.8065, 0.5194], ["O", 0.4671, 0.1445, 0.7616], ["Ta", 0.8519, 0.45, 0.6159], ["Si", 0.6865, 0.6258, 0.7602], ["O", 0.5832, 0.6968, 0.8888], ["Ta", 0.3622, 0.3275, 0.9303], ["O", 0.183, 0.7583, 0.908], ["O", 0.2996, 0.8096, 0.9734], ["O", 0.2947, 0.5291, 0.713], ["Ta", 0.2803, 0.4786, 0.5874], ["Si", 0.0631, 0.7333, 0.5005], ["O", 0.3973, 0.3303, 0.6708], ["O", 0.8051, 0.6236, 0.7847], ["Si", 0.3877, 0.251, 0.7745], ["Ta", 0.6208, 0.5949, 0.6674], ["O", 0.5458, 0.2881, 0.611], ["O", 0.3478, 0.0355, 0.7103], ["Ta", 0.269, 0.9687, 0.5148], ["O", 0.1379, 0.6557, 0.4674], ["O", 0.2214, 0.9465, 0.6568], ["O", 0.3095, 0.1701, 0.8935], ["O", 0.9963, 0.2164, 0.9264], ["O", 0.7378, 0.5471, 0.6258], ["O", 0.3888, 0.7025, 0.7591], ["O", 0.6283, 0.4216, 0.8416], ["O", 0.9174, 0.4138, 0.5535], ["Si", 0.5765, 0.0817, 0.8752], ["Si", 0.075, 0.1133, 0.5167], ["O", 0.5703, 0.6662, 0.968], ["Si", 0.2299, 0.7431, 0.57], ["O", 0.0269, 0.0433, 0.6878], ["Si", 0.6681, 0.0233, 0.6664], ["Si", 0.5012, 0.0768, 0.9643], ["O", 0.0969, 0.3913, 0.7098], ["O", 0.3035, 0.2084, 0.8124]]}, "structure_after_r2scan": {"lattice_angstrom": [[11.81, 0.0, 0.0], [0.0, 11.81, 0.0], [0.0, 0.0, 32.97]], "sites_fractional": [["In", 0.003, 0.9613, 0.4494], ["In", 0.2503, 0.2369, 0.4409], ["In", 0.0251, 0.5182, 0.4479], ["In", 0.2493, 0.7778, 0.4391], ["In", 0.5035, 0.973, 0.4418], ["In", 0.7412, 0.2406, 0.4491], ["In", 0.4882, 0.5645, 0.4614], ["In", 0.7846, 0.7461, 0.4579], ["P", 0.1279, 0.3746, 0.4017], ["P", 0.3885, 0.1199, 0.4004], ["P", 0.1197, 0.8837, 0.3927], ["P", 0.3732, 0.6341, 0.4027], ["P", 0.6193, 0.3923, 0.4122], ["P", 0.876, 0.1166, 0.4065], ["P", 0.6472, 0.8593, 0.4043], ["P", 0.8763, 0.6195, 0.4047], ["In", 0.9946, 0.2464, 0.3603], ["In", 0.2571, 0.0089, 0.3556], ["In", 0.9933, 0.7448, 0.3571], ["In", 0.2525, 0.499, 0.3584], ["In", 0.5093, 0.262, 0.3613], ["In", 0.7522, 0.0024, 0.3589], ["In", 0.507, 0.7522, 0.3586], ["In", 0.7456, 0.4941, 0.3609], ["P", 0.125, 0.125, 0.3134], ["P", 0.375, 0.375, 0.3134], ["P", 0.125, 0.625, 0.3134], ["P", 0.375, 0.875, 0.3134], ["P", 0.625, 0.125, 0.3134], ["P", 0.875, 0.375, 0.3134], ["P", 0.625, 0.625, 0.3134], ["P", 0.875, 0.875, 0.3134], ["In", 0.0, 0.0, 0.2686], ["In", 0.25, 0.25, 0.2686], ["In", 0.0, 0.5, 0.2686], ["In", 0.25, 0.75, 0.2686], ["In", 0.5, 0.0, 0.2686], ["In", 0.75, 0.25, 0.2686], ["In", 0.5, 0.5, 0.2686], ["In", 0.75, 0.75, 0.2686], ["P", 0.125, 0.375, 0.2239], ["P", 0.375, 0.125, 0.2239], ["P", 0.125, 0.875, 0.2239], ["P", 0.375, 0.625, 0.2239], ["P", 0.625, 0.375, 0.2239], ["P", 0.875, 0.125, 0.2239], ["P", 0.625, 0.875, 0.2239], ["P", 0.875, 0.625, 0.2239], ["In", 0.0, 0.25, 0.1791], ["In", 0.25, 0.0, 0.1791], ["In", 0.0, 0.75, 0.1791], ["In", 0.25, 0.5, 0.1791], ["In", 0.5, 0.25, 0.1791], ["In", 0.75, 0.0, 0.1791], ["In", 0.5, 0.75, 0.1791], ["In", 0.75, 0.5, 0.1791], ["P", 0.125, 0.125, 0.1343], ["P", 0.375, 0.375, 0.1343], ["P", 0.125, 0.625, 0.1343], ["P", 0.375, 0.875, 0.1343], ["P", 0.625, 0.125, 0.1343], ["P", 0.875, 0.375, 0.1343], ["P", 0.625, 0.625, 0.1343], ["P", 0.875, 0.875, 0.1343], ["In", 0.0024, 0.9963, 0.092], ["In", 0.2434, 0.2579, 0.0918], ["In", 0.9989, 0.4993, 0.0879], ["In", 0.2498, 0.7483, 0.0898], ["In", 0.5018, 0.9978, 0.0898], ["In", 0.7508, 0.2512, 0.0903], ["In", 0.4965, 0.508, 0.0882], ["In", 0.7435, 0.7511, 0.087], ["P", 0.1386, 0.3898, 0.0415], ["P", 0.356, 0.1175, 0.0518], ["P", 0.1224, 0.8737, 0.0448], ["P", 0.3727, 0.6329, 0.042], ["P", 0.6304, 0.382, 0.0437], ["P", 0.8802, 0.122, 0.0492], ["P", 0.6237, 0.8792, 0.0418], ["P", 0.8622, 0.6112, 0.0391], ["In", 0.0287, 0.2318, 0.0114], ["In", 0.2575, 0.9834, 0.9988], ["In", 0.9912, 0.7498, 0.0051], ["In", 0.2542, 0.5223, 0.9907], ["In", 0.4806, 0.2563, 0.016], ["In", 0.7499, 0.0188, 0.0001], ["In", 0.4733, 0.779, 0.996], ["In", 0.7639, 0.4664, 0.9898], ["Ta", 0.1863, 0.0575, 0.6888], ["O", 0.3915, 0.8161, 0.897], ["O", 0.1013, 0.7315, 0.5473], ["Si", 0.485, 0.3808, 0.6343], ["Ta", 0.2518, 0.3682, 0.6868], ["Si", 0.9431, 0.8551, 0.7776], ["O", 0.8604, 0.1276, 0.7257], ["Si", 0.8682, 0.2325, 0.9424], ["O", 0.9076, 0.4223, 0.6664], ["O", 0.9643, 0.0493, 0.4996], ["O", 0.4854, 0.4768, 0.5133], ["Si", 0.3076, 0.505, 0.877], ["O", 0.5001, 0.2545, 0.5204], ["Si", 0.4154, 0.3601, 0.512], ["O", 0.6092, 0.1224, 0.4684], ["O", 0.0254, 0.2402, 0.5307], ["O", 0.5434, 0.0393, 0.9159], ["O", 0.6101, 0.727, 0.7669], ["Si", 0.9695, 0.4217, 0.7114], ["O", 0.5386, 0.808, 0.5645], ["O", 0.4141, 0.834, 0.6313], ["O", 0.125, 0.4852, 0.555], ["O", 0.3958, 0.0581, 0.527], ["Si", 0.4619, 0.0179, 0.7296], ["Si", 0.0809, 0.6738, 0.9244], ["O", 0.6408, 0.1943, 0.8691], ["O", 0.9782, 0.7613, 0.9373], ["Si", 0.2856, 0.8184, 0.648], ["O", 0.1256, 0.1047, 0.9767], ["O", 0.2098, 0.7463, 0.6164], ["O", 0.5758, 0.4391, 0.6652], ["Ta", 0.1197, 0.0678, 0.8024], ["O", 0.0308, 0.9385, 0.8033], ["Si", 0.0624, 0.5049, 0.8538], ["O", 0.9686, 0.5475, 0.7315], ["O", 0.4712, 0.3403, 0.7861], ["O", 0.5736, 0.0169, 0.7005], ["O", 0.3038, 0.2952, 0.7363], ["O", 0.9012, 0.3428, 0.7427], ["O", 0.286, 0.4927, 0.9263], ["O", 0.11, 0.6232, 0.9691], ["O", 0.7158, 0.6176, 0.7087], ["Si", 0.5994, 0.3835, 0.789], ["Si", 0.3593, 0.6424, 0.7108], ["O", 0.6738, 0.1454, 0.6454], ["O", 0.0328, 0.3758, 0.8652], ["O", 0.2051, 0.2793, 0.9359], ["O", 0.8416, 0.874, 0.9762], ["O", 0.4987, 0.7273, 0.487], ["Si", 0.541, 0.8275, 0.6126], ["Si", 0.8977, 0.0128, 0.7026], ["O", 0.2881, 0.7446, 0.6896], ["O", 0.8397, 0.2957, 0.8257], ["O", 0.3667, 0.381, 0.873], ["Ta", 0.5528, 0.1053, 0.5214], ["Si", 0.4582, 0.7249, 0.8681], ["O", 0.9158, 0.9085, 0.7345], ["O", 0.6453, 0.971, 0.8528], ["Ta", 0.1594, 0.1341, 0.9197], ["O", 0.7972, 0.2561, 0.5081], ["O", 0.341, 0.9194, 0.4644], ["O", 0.4342, 0.9615, 0.9787], ["O", 0.7659, 0.7015, 0.9311], ["O", 0.2251, 0.9695, 0.9247], ["O", 0.213, 0.43, 0.632], ["Ta", 0.9549, 0.2343, 0.8582], ["Ta", 0.6592, 0.3458, 0.8877], ["O", 0.2925, 0.8497, 0.5511], ["Si", 0.2758, 0.8372, 0.9233], ["O", 0.4676, 0.7808, 0.824], ["O", 0.1433, 0.8619, 0.4898], ["O", 0.9717, 0.6088, 0.5114], ["O", 0.6814, 0.2878, 0.7694], ["O", 0.9966, 0.5395, 0.8129], ["O", 0.1499, 0.046, 0.548], ["O", 0.3886, 0.608, 0.8655], ["O", 0.5359, 0.3274, 0.9209], ["O", 0.7886, 0.079, 0.7986], ["O", 0.5702, 0.9375, 0.5041], ["Si", 0.942, 0.6053, 0.7747], ["Si", 0.4825, 0.7758, 0.7752], ["Si", 0.9985, 0.5331, 0.5517], ["O", 0.029, 0.5873, 0.8916], ["Ta", 0.828, 0.2214, 0.7718], ["O", 0.0013, 0.1847, 0.8012], ["O", 0.9457, 0.8034, 0.4779], ["O", 0.1, 0.134, 0.8633], ["O", 0.7765, 0.302, 0.6024], ["Si", 0.6448, 0.6375, 0.9258], ["O", 0.2011, 0.2001, 0.6702], ["O", 0.8145, 0.3046, 0.9039], ["O", 0.4049, 0.1752, 0.9574], ["O", 0.6099, 0.9397, 0.6265], ["O", 0.8782, 0.0935, 0.8687], ["O", 0.7074, 0.7574, 0.512], ["O", 0.4252, 0.4803, 0.608], ["O", 0.9501, 0.5668, 0.5964], ["Si", 0.6663, 0.2187, 0.6042], ["Ta", 0.8, 0.974, 0.843], ["O", 0.4652, 0.0847, 0.8411], ["O", 0.9499, 0.3799, 0.4734], ["O", 0.6107, 0.7218, 0.6315], ["O", 0.2528, 0.0093, 0.8295], ["O", 0.6152, 0.5036, 0.7668], ["O", 0.8355, 0.8515, 0.8077], ["O", 0.8836, 0.3271, 0.9784], ["O", 0.3511, 0.3517, 0.4693], ["Si", 0.3338, 0.1138, 0.8432], ["O", 0.65, 0.1298, 0.5663], ["Si", 0.9171, 0.3163, 0.5144], ["O", 0.6863, 0.4998, 0.9242], ["O", 0.1978, 0.516, 0.8483], ["O", 0.4704, 0.9027, 0.7571], ["Si", 0.8468, 0.8123, 0.9324], ["O", 0.3208, 0.356, 0.5488], ["O", 0.5933, 0.1202, 0.99], ["O", 0.9969, 0.7313, 0.7735], ["O", 0.7894, 0.9767, 0.6746], ["O", 0.1563, 0.0702, 0.7486], ["O", 0.483, 0.6349, 0.6892], ["O", 0.299, 0.625, 0.561], ["O", 0.1726, 0.1147, 0.4796], ["O", 0.8026, 0.1212, 0.9525], ["O", 0.3817, 0.3831, 0.9814], ["O", 0.8357, 0.8834, 0.8918], ["Si", 0.5782, 0.8009, 0.5171], ["O", 0.4624, 0.1338, 0.7568], ["Ta", 0.8515, 0.4444, 0.6139], ["Si", 0.6866, 0.6175, 0.7574], ["O", 0.5828, 0.6879, 0.8853], ["Ta", 0.3633, 0.3219, 0.9284], ["O", 0.1805, 0.7503, 0.9046], ["O", 0.2977, 0.8021, 0.9702], ["O", 0.2994, 0.5192, 0.7065], ["Ta", 0.2742, 0.4755, 0.5819], ["Si", 0.056, 0.7375, 0.4995], ["O", 0.3928, 0.3192, 0.6621], ["O", 0.8057, 0.6153, 0.7813], ["Si", 0.3864, 0.243, 0.7695], ["Ta", 0.6201, 0.593, 0.6643], ["O", 0.5526, 0.2947, 0.605], ["O", 0.3417, 0.0228, 0.7067], ["Ta", 0.2635, 0.9695, 0.515], ["O", 0.1308, 0.6592, 0.4663], ["O", 0.2188, 0.9378, 0.6516], ["O", 0.3074, 0.1589, 0.8887], ["O", 0.9956, 0.2064, 0.9225], ["O", 0.7318, 0.535, 0.6225], ["O", 0.3889, 0.688, 0.7566], ["O", 0.6258, 0.4097, 0.8377], ["O", 0.9099, 0.4175, 0.551], ["Si", 0.5725, 0.0753, 0.8704], ["Si", 0.071, 0.1174, 0.5162], ["O", 0.5646, 0.6567, 0.9642], ["Si", 0.2252, 0.739, 0.5681], ["O", 0.0219, 0.0323, 0.6825], ["Si", 0.6615, 0.0177, 0.6625], ["Si", 0.4964, 0.0709, 0.9601], ["O", 0.0977, 0.383, 0.7049], ["O", 0.3019, 0.2054, 0.8077]]}, "definitions": "The barrier for holes is the channel's valence edge less the insulator's, and that for electrons is the insulator's conduction edge less the channel's. By our own rule, the glass's valence edge passes over one filled level for every 20 anions, which in oxides usually puts it 0.2 to 0.7 eV under the highest, and with nitrogen can put it further. Its conduction edge passes over up to as many empty levels that are spread over fewer than ten atoms.", "run_times": ["r²SCAN and HSE06 on the channel's crystal in our DFT code (8 atoms): 28 s on 16 vCPUs (AMD EPYC).", "melt, quench and vibrations of the glass with PET-MAD, 6 runs (107 atoms): 2,480 to 3,565 s each on 4 vCPUs (AMD EPYC).", "r²SCAN relaxation of the glass in our DFT code, 6 runs (107 atoms): 156 to 542 s each on 16 vCPUs (Intel Xeon).", "levels of the glass in our DFT code, once with HSE06 and twice with dielectric-dependent PBE0, 6 runs (107 atoms): 221 to 719 s each on 16 vCPUs (AMD EPYC, Intel Xeon).", "melt and quench of the insulator on the channel with PET-MAD, 10 runs (248 atoms): 634 to 2,780 s each on 16 vCPUs (AMD EPYC, Intel Xeon).", "r²SCAN relaxation of the stack in our DFT code, 10 runs (248 atoms): 253 to 411 s each on 16 vCPUs (AMD EPYC, Intel Xeon)."]}